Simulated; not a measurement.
{"formula": "CuMgSnS4", "space_group": "Imma", "property": "orbital make-up of the electronic states", "method": {"name": "r²SCAN, with Löwdin's projections of the states", "program": "our DFT code", "known_error": "In our tests on 61 crystals, our DFT code and VASP agreed within 0.05 eV on a centre and 1 point on a share nine times in ten, but another choice of orbitals often changes a share by 10 to 60% of itself, and typically moves a centre by 0.1 eV, or by 0.3 for an early metal's d and 0.7 for a metal's p."}, "notes": ["Our DFT code projects the states on free atoms' orbitals, made orthogonal by Löwdin's method, and our own script averages over energy, so counts and shares are approximate.", "A shell's centre is the mean energy of the middle 80% of its filled states, over all its element's atoms, and its marks are the means around their 10% and 90% points. Its count includes its share of the bonds, so a formally empty shell has one too.", "Energies are from the Fermi level, and states are counted down to −12 eV, or −17 for Sn 5s, Sn 5p and S 3p. A shell may have gaps between its marks, so its centre is a mean and needn't be a level. Weight in a distant band can pull a mark far out, and the centre too.", "Densities of states are of both spins, and are converged to about 5%, except beside narrow peaks and in dips. Those at the Fermi level are averaged over about 0.1 eV, so beside a steep edge they take in its tail.", "The rest of the states lies in shells that aren't named, such as most elements' outer s, or in no orbital, as between the atoms. Most metals' empty p shells aren't projected on, so their neighbours' counts and shares take in part of that weight.", "These states are calculated without spin–orbit coupling, which would split Sn 5p."], "caution": "The crystal's structure or ground state is in some doubt; see the notes after the results.", "structure": {"cell": {"a": 7.249, "b": 7.438, "c": 10.311}, "sites": [["Cu", "4e", 0, 0.25, 0.639], ["Mg", "4c", 0.25, 0.25, 0.25], ["Sn", "4a", 0, 0, 0], ["S", "8h", 0, 0.0085, 0.2449], ["S", "8i", 0.2499, 0.25, 0.499]], "relaxed_in": "r²SCAN", "starting_structure": "a calculated one from the Alexandria database"}, "values": {"filled_shells": {"Cu 3d": {"electrons_per_atom": 9.5, "centre_eV": -2.04, "lower_mark_eV": -3.5, "upper_mark_eV": -0.5}, "Sn 5s": {"electrons_per_atom": 1.2, "centre_eV": -8.04, "lower_mark_eV": -13.7, "upper_mark_eV": -4.6}, "Sn 5p": {"electrons_per_atom": 2.0, "centre_eV": null, "lower_mark_eV": null, "upper_mark_eV": -1.9}, "S 3p": {"electrons_per_atom": 4.8, "centre_eV": -2.48, "lower_mark_eV": -5.0, "upper_mark_eV": -0.5}}, "states_at_the_fermi_level_per_eV_per_atom": 0.61, "mean_states_per_eV_per_atom_in_ranges_from_the_fermi_level": {"−1.5 to 0 eV": 0.95, "−0.3 to 0 eV": 0.92, "0 to 0.3 eV": 0.47, "0 to 1.5 eV": 0.1}, "shares_at_the_fermi_level_percent": {"S 3p": 69, "Cu 3d": 27, "Sn 5p": 1, "the rest": 3}, "states_at_the_fermi_level_per_eV_per_atom_of_its_element": {"Cu 3d": 1.18, "Sn 5s": 0.007, "Sn 5p": 0.027, "S 3p": 0.74}}, "ground_state": {"method": "r²SCAN", "program": "our DFT code", "energy_above_hull_meV_per_atom": 95, "magnetic_order": "antiferromagnetic", "kind_of_order_is_decided_in_this_method": false}, "notes_on_the_results": {"notes": ["Part of Sn 5p lies far down, among the s bands, which pull its lower mark down to −12.9 eV, and can pull its centre too, which comes out at −6.22 eV, so neither is given as a value.", "Within 1.5 eV of the Fermi level the density of states, per eV and atom and averaged over about 0.1 eV, is highest (1.14) at −0.25 eV. Unaveraged, it is under 0.002, as in a gap or a very light band, from about +0.38 to +1.13 eV.", "The remaining notes are on the crystal's structure and ground state.", "The magnetic order is undecided, since the lowest states are too close to rank with confidence. Only some starts reach its moments, and DFT often gives such a metal moments that the real one lacks, so this one's may not be real."]}, "run_times": {"this_property": ["Our DFT code, r²SCAN single point with density of states (14 atoms, 6×6×6 k-mesh, 11×11×11 k-mesh for the density of states, spin-polarised): 2.3 min on 16 vCPUs (AMD EPYC)."]}}